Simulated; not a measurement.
{"formula": "La3Pd3Zn", "space_group": "Cmcm", "property": "Bader charges", "method": {"name": "r²SCAN, with Bader's analysis of the density", "program": "our DFT code", "known_error": "In our tests on over 100 crystals, our DFT code's and VASP's mean charges of an element differed by 0.01 e in the median, and by about 0.3 e at most, in perchlorates, where our DFT code's match a calculation with all the electrons."}, "notes": ["Sites are numbered by element in the order of the structure's list, and are given only where an element's atoms differ by 0.05 e or more.", "A Bader charge is not an oxidation state: in a salt it's usually smaller, and in an alloy it also counts how the atoms share the space.", "Our own script averages the atoms' charges, and gives any maximum of the density on a bond between two like atoms of a non-metal or metalloid to those atoms.", "Electrons between the atoms, as in an electride, count as an atom's unless the density has a maximum there."], "values": {"mean_charges_e": {"La": 1.32, "Pd": -1.24, "Zn": -0.24}, "charges_of_unlike_sites_e": {"Pd1": -1.42, "Pd2": -1.15}, "mean_basin_volumes_Å3": {"La": 23.8, "Pd": 25.3, "Zn": 19.5}}, "structure": {"cell": {"a": 4.383, "b": 10.7, "c": 14.214}, "sites": [["La", "4c", 0, 0.0219, 0.25], ["La", "8f", 0, 0.2951, 0.1027], ["Pd", "4c", 0, 0.741, 0.25], ["Pd", "8f", 0, 0.4222, 0.5883], ["Zn", "4a", 0, 0, 0]], "relaxed_in": "r²SCAN", "starting_structure": "a calculated one from the Alexandria database"}, "ground_state": {"method": "r²SCAN", "program": "our DFT code", "energy_above_hull_meV_per_atom": 43, "magnetic_order": "none"}, "run_times": {"this_property": ["Our DFT code, r²SCAN single point with Bader charges (14 atoms, 288 k-points): 15 s on 16 vCPUs (AMD EPYC)."]}}